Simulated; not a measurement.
{"formula": "LaRuZn2", "space_group": "P2_1/m", "property": "plasma frequency and Fermi velocity", "method": {"name": "r²SCAN", "program": "The DFT code and BoltzTraP2 26.3.1", "known_error": "In our tests on 28 metals, its plasma frequencies missed the measured ones by 13% in the median and were mostly too high, most of all in the magnets Fe and FeSn, at 1.7 and 2.6 times the measured."}, "notes": ["BoltzTraP2 interpolated the bands from 1024 irreducible k-points. The sums over the Fermi surface are at 300 K, without spin–orbit coupling. The plasma frequency is Drude's, unscreened. All electrons are taken to have one mean free path λ, which isn't calculated. Correlations that make electrons heavier are left out."], "caution": "The crystal's structure or ground state is in some doubt; see the notes after the results.", "structure": {"cell": {"a": 4.524, "b": 6.855, "c": 5.222, "beta": 108.56}, "sites": [["La", "2e", 0.0342, 0.25, 0.1312], ["Ru", "2e", 0.8674, 0.25, 0.6012], ["Zn", "4f", 0.3985, 0.0583, 0.6976]], "relaxed_in": "r²SCAN", "starting_structure": "a calculated one from the Open Quantum Materials Database"}, "values": {"plasma_frequency_eV": 3.28, "rms_fermi_velocity_1e5_m_per_s": 3.51, "resistivity_times_mean_free_path_1e-16_ohm_m2": 17.6, "lowest_plasma_frequency_eV": 2.88, "highest_plasma_frequency_eV": 3.65, "resistivity_times_mean_free_path_along_best_axis_1e-16_ohm_m2": 15.1, "resistivity_times_mean_free_path_along_worst_axis_1e-16_ohm_m2": 21.0}, "ground_state": {"method": "r²SCAN", "program": "dft", "energy_above_hull_meV_per_atom": 46, "magnetic_order": "none"}, "notes_on_the_results": {"notes": ["The plasma frequency is 3.65 eV along b, 3.26 at 8° from [10−1] and 2.88 at 17° from [101], with a root mean square of 3.28. On their own k-mesh, these sums have 0.64 states per eV and atom at the Fermi level.", "The resistivity times λ is 15.1 × 10⁻¹⁶ Ω m² along b, 17.5 at 11° from c and 21.0 at 11° from the normal to the bc plane, with a harmonic mean of 17.6.", "The remaining notes are on the crystal's structure and ground state.", "The crystal lies 46 meV per atom above another structure of this formula, one built by analogy with a form of Ca₂LaRu, in space group Pnma."]}, "run_times": {"this_property": ["r²SCAN single point with band energies, 5 runs (8 atoms, 288 k-points): from 10 s (bands at 320 k-points) to 46 s (bands at 1,024 k-points) on 16 vCPUs, summing to 1.9 min.", "BoltzTraP2, band interpolation and Boltzmann transport, 3 runs (8 atoms): from 2 s (5 bands, 147 irreducible k-points) to 5 s (6 bands, 1,024 irreducible k-points) on 4 vCPUs (AMD EPYC), summing to 10 s.", "Together these used 32 vCPU-minutes."]}}